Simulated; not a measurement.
{"formula": "Ca2Al3", "space_group": "Fdd2", "property": "plasma frequency and Fermi velocity", "method": {"name": "r²SCAN", "program": "The DFT code and BoltzTraP2 26.3.1", "known_error": "In our tests on 28 metals, its plasma frequencies missed the measured ones by 13% in the median and were mostly too high, most of all in the magnets Fe and FeSn, at 1.7 and 2.6 times the measured."}, "notes": ["BoltzTraP2 interpolated the bands from 175 irreducible k-points. The sums over the Fermi surface are at 300 K, without spin–orbit coupling. The plasma frequency is Drude's, unscreened. All electrons are taken to have one mean free path λ, which isn't calculated. Correlations that make electrons heavier are left out."], "structure": {"cell": {"a": 10.094, "b": 15.92, "c": 6.091}, "sites": [["Ca", "16b", 0.0798, 0.2005, 0], ["Al", "8a", 0, 0, 0.2295], ["Al", "16b", 0.0765, 0.1243, 0.5061]], "relaxed_in": "r²SCAN", "starting_structure": "a calculated one from the Alexandria database"}, "values": {"plasma_frequency_eV": 2.82, "rms_fermi_velocity_1e5_m_per_s": 4.02, "resistivity_times_mean_free_path_1e-16_ohm_m2": 27.4, "lowest_plasma_frequency_eV": 2.13, "highest_plasma_frequency_eV": 3.5, "resistivity_times_mean_free_path_along_best_axis_1e-16_ohm_m2": 20.0, "resistivity_times_mean_free_path_along_worst_axis_1e-16_ohm_m2": 38.2}, "ground_state": {"method": "r²SCAN", "program": "dft", "energy_above_hull_meV_per_atom": 55, "magnetic_order": "none"}, "notes_on_the_results": {"notes": ["The plasma frequency is 3.50 eV along a, 2.67 along c and 2.13 along b, with a root mean square of 2.82. On their own k-mesh, these sums have 0.46 states per eV and atom at the Fermi level.", "The resistivity times λ is 20.0 × 10⁻¹⁶ Ω m² along a, 30.2 along c and 38.2 along b, with a harmonic mean of 27.4."]}, "run_times": {"this_property": ["r²SCAN single point with band energies, 3 runs (10 atoms, 192 k-points): from 14 s (bands at 175 k-points) to 26 s (bands at 320 k-points) on 16 vCPUs (AMD EPYC), summing to 57 s.", "BoltzTraP2, band interpolation and Boltzmann transport, 2 runs (10 atoms, 6 bands): 3 s (66 irreducible k-points) and 3 s (175 irreducible k-points) on 4 vCPUs (Intel Xeon).", "Together these used 16 vCPU-minutes."]}}